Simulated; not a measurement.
{"material": "amorphous SiO₂/largely crystalline HfO₂ with an oxide layer of 50% Mg and 50% Sr, at 10.9×10¹⁴ cations/cm²", "family": "thinner and thicker dipole layers between amorphous silica and largely crystalline hafnia", "design": {"dopant": "Mg", "codopant": "Sr", "share": 50, "cations": 12}, "added_cations_1e14_per_cm2": {"Mg": 5.44, "Sr": 5.44}, "method": "Learned potentials made this structure. NEP89 quenched the two films, and PET-MAD relaxed them, and then, with every mass set to 25 u, melted the middle of the stack at 5000 K, held it at 3200 K for 4.5 ps, cooled it to 1400 K in 9 ps and then to 100 K, and relaxed it. r²SCAN at 500 eV (PAW, Γ point, dipole correction) then relaxed it for up to 12 steps, towards 0.12 eV/Å. Atoms tagged 0 stayed where the potentials put them, and those tagged 2 moved as one body. The undoped stacks' and crystalline oxides' values were calculated beforehand in the DFT code, with the same PAW files. A threshold shift is the vacuum step of a blank, which is the same stack with a layer of HfO₂, less this stack's. The blank's layer has as many cations as this one. What HSE06 adds to the blank is taken from a blank with eight. No cell was tested for whether bonds still join the silica to the hafnia.", "check_against_measurements": "At this dose the method failed its check. With La, Al and Y, mean shifts from the blank were 0.37 V off, where predicting no shift gives 0.29, though the three came out in the measured order. From the stack with no layer, which wasn't the check's zero, they were 0.20 V off. The measured values were interpolated or scaled from other doses, and the other elements and quantities are unchecked at this one. Measured with Mg alone, in other stacks: −0.2 V (Ritzenthaler et al., ICICDT 2015) and −0.5 V (Sato et al., VLSI Symposium 2008), both at unknown doses. Measured with Sr alone, in other stacks: the most negative of five caps of unknown dose (Kirsch et al., Applied Physics Letters, 2008), whose shifts were 0.25 to 0.6 V in size (Sivasubramani et al., VLSI Symposium 2007).", "limits": "There is no silicon channel, gate metal or fixed charge, and the layer was put at the interface by hand. The potentials have no explicit long-range electrostatics. PET-MAD's energies favour large dipoles more than r²SCAN's do, so it probably exaggerates differences between layers. The slab's free faces can set its gap. The melt's height is fixed by an assumed volume for each oxide, which the added thickness mostly repeats.", "note": "This is one small glass. Its step scatters from glass to glass by 0.6 to 1.2 V, depending on the layer, so only the mean of many is a prediction. A state's shares are as the DFT code divides it among the atoms, and another division would give other shares.", "zero_of_the_shifts": "The blank only adds HfO₂ to HfO₂, which should shift nothing, yet its vacuum step lies 0.41 ± 0.05 V from that of the stack with no layer, for an unknown cause. So the zero of these shifts is unsure by about that much, and those from the blank were mostly more negative than the measured ones.", "threshold_shift_of_all_cells_V": {"mean": -1.234, "standard_error": 0.091, "cells": 128, "mean_from_the_stack_with_no_layer": -0.824}, "r2SCAN": {"vacuum_step_hafnia_less_silica_eV": -0.311, "slab_gap_eV": 4.105, "highest_filled_state_shares": {"O": 0.94, "Si": 0.0, "Hf": 0.04, "Mg": 0.01, "Sr": 0.01}, "lowest_empty_state_shares": {"O": 0.65, "Si": 0.2, "Hf": 0.02, "Mg": 0.05, "Sr": 0.08}, "threshold_shift_V": -1.346, "largest_force_left_eV_per_angstrom": 0.103, "dopants": {"Mg": {"effective_coordination_number": 4.51, "oxygen_bond_angstrom": 2.039, "share_of_its_oxygens_on_Si": 0.55, "share_of_its_oxygens_on_Hf": 0.41}, "Sr": {"effective_coordination_number": 5.1, "oxygen_bond_angstrom": 2.513, "share_of_its_oxygens_on_Si": 0.62, "share_of_its_oxygens_on_Hf": 0.45}}, "Si_O_Si_bridges": 40, "oxygens_on_one_Si": 16, "O_O_bonds": 0}, "structure_from_the_learned_potentials": {"cell_angstrom": [10.5, 10.5, 30.0], "elements": "O O O O O O O O Si O Si O O O Si O Si O O Si O Si O O Si Si Si O O O Si O O O Si O Si O O O Si O O O O O O O O Si Si Si Si O Si O O O O Si O O Si O Si O Si O O O Si Si Hf O O Hf Hf O O O O Hf O O O O O Hf O Hf O O O O Hf O O Hf O Hf O Hf O O O O O O Hf O O O O Hf Hf Hf O Hf O O Hf O O O Hf O Hf O O O Hf Hf O O Hf O Hf O O O Hf O Hf O Mg Sr O O Mg Mg Mg O O Sr O Mg O O Sr O Sr O O Sr O Mg Sr O", "tags": "001010101101101100101000000111100101010101101000101000101111001110101011212122221212212111121121211212122211222212112122112122122122112111121211111111111111111111111111", "positions_angstrom": [[5.346, 7.885, 5.812], [6.791, 5.822, 6.213], [5.812, 0.49, 10.37], [0.037, 2.566, 7.028], [9.834, 5.136, 14.64], [3.437, 4.273, 8.447], [0.729, 2.513, 14.204], [1.665, 0.792, 6.06], [5.438, 5.226, 13.483], [7.888, 1.607, 10.68], [1.586, 2.216, 6.822], [7.252, 5.148, 10.18], [6.677, 4.233, 14.019], [2.336, 8.826, 7.559], [6.807, 1.445, 9.379], [1.517, 3.466, 10.052], [7.77, 0.373, 6.661], [4.191, 5.452, 6.189], [6.255, 2.038, 12.647], [1.474, 7.513, 8.035], [6.068, 2.746, 8.905], [8.383, 5.905, 6.482], [7.542, 0.557, 8.256], [5.347, 9.317, 8.009], [9.937, 8.491, 6.272], [5.214, 8.133, 9.123], [2.143, 9.734, 6.197], [1.678, 4.806, 15.168], [7.832, 7.024, 12.219], [5.566, 5.561, 11.799], [2.642, 9.38, 13.362], [5.153, 6.782, 8.208], [8.458, 3.424, 8.348], [5.813, 6.661, 14.155], [2.932, 2.97, 9.262], [3.882, 7.956, 10.142], [5.375, 6.476, 6.611], [5.899, 9.506, 14.945], [8.534, 5.994, 8.107], [2.082, 5.864, 11.057], [9.028, 3.075, 6.85], [7.366, 10.108, 12.472], [9.91, 4.988, 10.178], [8.937, 9.77, 6.362], [0.624, 4.42, 12.495], [9.098, 7.178, 5.736], [3.725, 9.862, 5.756], [1.899, 6.135, 7.255], [2.019, 8.272, 12.179], [8.52, 4.809, 9.218], [6.818, 6.487, 11.138], [2.922, 4.879, 7.016], [5.168, 9.394, 6.38], [10.449, 7.977, 7.727], [6.114, 0.298, 15.901], [0.84, 8.941, 5.493], [6.408, 7.752, 10.175], [5.765, 1.782, 15.131], [5.024, 0.302, 17.139], [6.796, 2.6, 14.135], [6.382, 10.398, 5.947], [2.355, 1.893, 8.209], [0.9, 4.688, 10.896], [3.916, 2.78, 10.496], [6.784, 0.808, 11.646], [8.192, 1.866, 6.153], [2.462, 7.464, 10.807], [2.261, 3.598, 6.224], [1.387, 7.662, 9.627], [8.988, 4.465, 5.998], [1.22, 1.13, 15.055], [0.565, 4.182, 14.144], [3.904, 2.314, 24.082], [10.446, 0.694, 15.962], [2.615, 4.067, 24.452], [5.576, 7.456, 18.9], [1.239, 4.066, 22.982], [0.117, 9.316, 22.685], [7.896, 5.809, 22.491], [7.891, 9.311, 22.49], [9.214, 2.017, 18.599], [3.901, 9.314, 24.082], [7.11, 5.887, 18.834], [5.37, 5.815, 22.684], [5.055, 7.564, 24.503], [9.195, 3.901, 20.458], [2.643, 9.314, 22.499], [5.61, 4.176, 19.012], [1.374, 9.541, 18.811], [0.019, 3.701, 18.904], [6.698, 4.024, 20.822], [7.861, 7.563, 24.443], [6.658, 0.528, 20.857], [3.965, 3.052, 19.136], [1.238, 7.567, 22.983], [1.737, 4.52, 17.966], [2.61, 0.564, 24.453], [2.59, 9.354, 20.406], [1.71, 7.524, 20.704], [3.907, 5.814, 24.08], [9.276, 9.51, 18.508], [6.49, 4.066, 22.977], [6.722, 7.557, 20.838], [10.301, 7.567, 24.507], [5.057, 4.065, 24.504], [2.613, 7.567, 24.455], [1.336, 10.432, 13.821], [1.587, 4.094, 20.643], [9.149, 9.314, 24.074], [2.646, 5.818, 22.498], [0.119, 2.316, 22.686], [5.365, 9.316, 22.687], [3.852, 0.606, 20.269], [9.151, 2.315, 24.075], [5.481, 0.468, 19.116], [10.485, 0.475, 19.229], [5.053, 0.566, 24.506], [2.621, 2.288, 20.338], [7.86, 0.567, 24.439], [10.3, 0.565, 24.503], [0.471, 5.684, 16.702], [4.064, 8.772, 19.235], [7.862, 4.068, 24.452], [9.28, 7.686, 20.428], [6.482, 0.566, 22.974], [7.893, 2.323, 22.491], [8.039, 9.251, 20.355], [0.122, 5.817, 22.69], [10.304, 4.064, 24.505], [1.374, 0.549, 20.895], [1.236, 0.566, 22.981], [9.151, 5.813, 24.077], [1.29, 2.04, 18.844], [10.296, 5.77, 19.158], [6.485, 7.566, 22.973], [5.254, 7.454, 17.001], [2.216, 5.887, 19.508], [1.752, 7.013, 17.852], [6.623, 9.293, 18.893], [2.645, 2.312, 22.5], [8.405, 5.876, 20.401], [5.367, 2.316, 22.686], [7.952, 2.252, 20.374], [9.169, 0.518, 20.717], [8.973, 9.196, 16.432], [9.344, 0.402, 13.519], [3.762, 10.259, 12.713], [4.141, 4.362, 13.76], [5.438, 4.0, 10.182], [8.89, 1.947, 16.535], [7.116, 8.524, 13.598], [8.29, 2.303, 14.585], [9.715, 7.254, 16.798], [3.557, 3.525, 16.336], [5.73, 4.273, 17.098], [10.473, 7.824, 18.723], [7.654, 0.33, 16.41], [8.872, 8.727, 14.466], [7.512, 5.623, 16.228], [9.695, 4.1, 17.083], [10.028, 7.095, 13.222], [2.99, 8.492, 14.671], [2.644, 1.324, 15.691], [2.916, 9.29, 17.0], [6.522, 2.211, 18.916], [4.805, 7.902, 15.186], [3.64, 2.083, 12.817], [4.266, 5.847, 19.4]]}, "structure_after_r2SCAN": {"cell_angstrom": [10.5, 10.5, 30.0], "elements": "O O O O O O O O Si O Si O O O Si O Si O O Si O Si O O Si Si Si O O O Si O O O Si O Si O O O Si O O O O O O O O Si Si Si Si O Si O O O O Si O O Si O Si O Si O O O Si Si Hf O O Hf Hf O O O O Hf O O O O O Hf O Hf O O O O Hf O O Hf O Hf O Hf O O O O O O Hf O O O O Hf Hf Hf O Hf O O Hf O O O Hf O Hf O O O Hf Hf O O Hf O Hf O O O Hf O Hf O Mg Sr O O Mg Mg Mg O O Sr O Mg O O Sr O Sr O O Sr O Mg Sr O", "tags": "001010101101101100101000000111100101010101101000101000101111001110101011212122221212212111121121211212122211222212112122112122122122112111121211111111111111111111111111", "positions_angstrom": [[5.346, 7.885, 5.812], [6.791, 5.822, 6.213], [5.67, 0.419, 10.194], [0.037, 2.566, 7.028], [9.68, 4.886, 14.446], [3.437, 4.273, 8.447], [0.552, 2.271, 13.982], [1.665, 0.792, 6.06], [5.313, 5.063, 13.318], [7.705, 1.574, 10.663], [1.586, 2.216, 6.822], [7.224, 5.097, 10.129], [6.524, 4.034, 13.834], [2.336, 8.826, 7.559], [6.707, 1.43, 9.313], [1.48, 3.418, 9.968], [7.77, 0.373, 6.661], [4.191, 5.452, 6.189], [5.98, 1.87, 12.521], [1.474, 7.513, 8.035], [6.002, 2.733, 8.795], [8.383, 5.905, 6.482], [7.542, 0.557, 8.256], [5.347, 9.317, 8.009], [9.937, 8.491, 6.272], [5.214, 8.133, 9.123], [2.143, 9.734, 6.197], [1.541, 4.53, 14.994], [7.798, 6.885, 12.17], [5.477, 5.465, 11.651], [2.548, 9.249, 13.225], [5.153, 6.782, 8.208], [8.458, 3.424, 8.348], [5.731, 6.477, 13.974], [2.932, 2.97, 9.262], [3.866, 7.91, 10.113], [5.375, 6.476, 6.611], [5.796, 9.303, 14.72], [8.534, 5.994, 8.107], [2.091, 5.769, 10.973], [9.028, 3.075, 6.85], [7.192, 9.967, 12.285], [9.902, 4.989, 10.142], [8.937, 9.77, 6.362], [0.592, 4.265, 12.37], [9.098, 7.178, 5.736], [3.725, 9.862, 5.756], [1.899, 6.135, 7.255], [1.936, 8.137, 12.097], [8.52, 4.809, 9.218], [6.765, 6.407, 11.086], [2.922, 4.879, 7.016], [5.168, 9.394, 6.38], [10.449, 7.977, 7.727], [5.974, 0.08, 15.696], [0.84, 8.941, 5.493], [6.398, 7.72, 10.17], [5.599, 1.574, 14.98], [4.849, -0.009, 16.893], [6.607, 2.401, 13.975], [6.382, 10.398, 5.947], [2.355, 1.893, 8.209], [0.886, 4.633, 10.821], [3.905, 2.757, 10.486], [6.571, 0.689, 11.53], [8.192, 1.866, 6.153], [2.456, 7.37, 10.757], [2.261, 3.598, 6.224], [1.366, 7.617, 9.612], [8.988, 4.465, 5.998], [1.054, 0.91, 14.874], [0.417, 3.946, 13.978], [3.778, 1.929, 23.779], [10.292, 0.477, 15.782], [2.489, 3.682, 24.149], [5.462, 7.096, 18.651], [1.113, 3.681, 22.679], [-0.01, 8.932, 22.383], [7.77, 5.424, 22.189], [7.765, 8.926, 22.188], [9.067, 1.676, 18.353], [3.775, 8.929, 23.78], [6.979, 5.523, 18.556], [5.244, 5.43, 22.381], [4.929, 7.179, 24.2], [9.054, 3.555, 20.181], [2.516, 8.93, 22.197], [5.493, 3.818, 18.733], [1.234, 9.187, 18.536], [-0.124, 3.35, 18.637], [6.566, 3.658, 20.529], [7.734, 7.178, 24.141], [6.534, 0.137, 20.561], [3.788, 2.791, 18.866], [1.112, 7.182, 22.681], [1.584, 4.178, 17.725], [2.484, 0.18, 24.151], [2.457, 8.998, 20.117], [1.588, 7.163, 20.405], [3.78, 5.429, 23.777], [9.15, 9.168, 18.24], [6.364, 3.681, 22.674], [6.607, 7.175, 20.536], [10.175, 7.182, 24.204], [4.931, 3.68, 24.202], [2.486, 7.182, 24.152], [1.194, 10.211, 13.662], [1.428, 3.736, 20.364], [9.023, 8.929, 23.772], [2.52, 5.433, 22.196], [-0.007, 1.932, 22.383], [5.239, 8.932, 22.384], [3.697, 0.27, 19.948], [9.025, 1.931, 23.773], [5.352, 0.058, 18.858], [10.347, 0.136, 18.956], [4.926, 0.181, 24.204], [2.48, 1.939, 20.043], [7.733, 0.182, 24.137], [10.173, 0.18, 24.201], [0.305, 5.381, 16.509], [3.967, 8.456, 18.958], [7.736, 3.683, 24.15], [9.165, 7.322, 20.15], [6.356, 0.181, 22.672], [7.767, 1.938, 22.189], [7.931, 8.888, 20.066], [-0.004, 5.432, 22.388], [10.178, 3.679, 24.203], [1.24, 0.18, 20.597], [1.11, 0.181, 22.679], [9.025, 5.428, 23.775], [1.154, 1.688, 18.556], [10.135, 5.43, 18.811], [6.359, 7.181, 22.671], [5.251, 7.1, 16.739], [2.112, 5.517, 19.257], [1.64, 6.669, 17.604], [6.526, 8.916, 18.596], [2.518, 1.927, 22.197], [8.272, 5.519, 20.117], [5.241, 1.932, 22.384], [7.809, 1.891, 20.085], [9.041, 0.156, 20.444], [8.842, 9.013, 16.209], [9.244, 0.274, 13.197], [3.629, 10.162, 12.562], [3.991, 4.241, 13.57], [5.406, 3.968, 10.118], [8.725, 1.742, 16.305], [7.042, 8.394, 13.434], [8.114, 2.061, 14.346], [9.607, 6.999, 16.485], [3.404, 3.277, 16.182], [5.643, 3.909, 16.826], [10.365, 7.498, 18.46], [7.493, 0.127, 16.243], [8.791, 8.664, 14.259], [7.344, 5.396, 16.003], [9.535, 3.742, 16.818], [9.993, 6.976, 13.237], [2.93, 8.321, 14.493], [2.497, 1.123, 15.461], [2.765, 9.049, 16.77], [6.346, 1.836, 18.658], [4.729, 7.703, 14.999], [3.414, 1.972, 12.741], [4.144, 5.508, 19.109]]}, "run_times": ["melt and quench of 2 cells with the learned potential PET-MAD, 64 runs (168 atoms): 3,238 to 5,884 s each on 4 vCPUs (AMD EPYC, Intel Xeon).", "r²SCAN relaxation, 128 runs (168 atoms): 125 to 979 s each on 16 vCPUs (AMD EPYC, Intel Xeon).", "HSE06 single point, 4 runs (168 atoms): 448 to 914 s each on 16 vCPUs (AMD EPYC, Intel Xeon)."]}